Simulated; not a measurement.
{"formula": "La5PtAg4", "space_group": "P4/mmm", "property": "plasma frequency and Fermi velocity", "method": {"name": "r²SCAN", "program": "The DFT code and BoltzTraP2 26.3.1", "known_error": "In our tests on 28 metals, its plasma frequencies missed the measured ones by 13% in the median and were mostly too high, most of all in the magnets Fe and FeSn, at 1.7 and 2.6 times the measured."}, "notes": ["BoltzTraP2 interpolated the bands from 507 irreducible k-points. The sums over the Fermi surface are at 300 K, without spin–orbit coupling. The plasma frequency is Drude's, unscreened. All electrons are taken to have one mean free path λ, which isn't calculated. Correlations that make electrons heavier are left out."], "values": {"plasma_frequency_eV": 4.29, "rms_fermi_velocity_1e5_m_per_s": 4.8, "resistivity_times_mean_free_path_1e-16_ohm_m2": 13.7, "lowest_plasma_frequency_eV": 3.71, "highest_plasma_frequency_eV": 4.55, "resistivity_times_mean_free_path_along_best_axis_1e-16_ohm_m2": 12.0, "resistivity_times_mean_free_path_along_worst_axis_1e-16_ohm_m2": 18.8}, "structure": {"cell": {"a": 3.776, "c": 19.004}, "sites": [["La", "1a", 0, 0, 0], ["La", "2g", 0, 0, 0.204], ["La", "2g", 0, 0, 0.4108], ["Pt", "1d", 0.5, 0.5, 0.5], ["Ag", "2h", 0.5, 0.5, 0.102], ["Ag", "2h", 0.5, 0.5, 0.3028]], "relaxed_in": "r²SCAN", "starting_structure": "a calculated one from the Alexandria database"}, "ground_state": {"method": "r²SCAN", "program": "dft", "energy_above_hull_meV_per_atom": 37, "magnetic_order": "none"}, "notes_on_the_results": {"notes": ["The plasma frequency is 4.55 eV in the ab plane and 3.71 along c, with a root mean square of 4.29. On their own k-mesh, these sums have 0.83 states per eV and atom at the Fermi level.", "The resistivity times λ is 12.0 × 10⁻¹⁶ Ω m² in the ab plane and 18.8 along c, with a harmonic mean of 13.7."]}, "run_times": {"this_property": ["r²SCAN single point with band energies (10 atoms, 162 k-points, bands at 44 k-points): 24 s on 4 vCPUs (Intel Xeon).", "r²SCAN single point with band energies, 6 runs (10 atoms, 162 k-points): from 9 s (bands at 98 k-points) to 38 s (bands at 320 k-points) on 16 vCPUs (AMD EPYC), summing to 2.7 min.", "BoltzTraP2, band interpolation and Boltzmann transport, 4 runs (10 atoms, 10 bands): from 5 s (44 irreducible k-points) to 8 s (507 irreducible k-points) on 4 vCPUs (AMD EPYC), summing to 23 s.", "Together these used 47 vCPU-minutes."]}}